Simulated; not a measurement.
{"formula": "Sr3AuIn", "space_group": "C2/m", "property": "optical response and colour of a metal", "method": {"name": "r²SCAN", "program": "dft", "known_error": "In our tests on 21 metals, its reflectance near 633 nm missed the measured one by 4 percentage points in the median, but by 19 to 28 in copper, TiN and AuAl₂, and in an earlier test by 38 in VN."}, "notes": ["The spectrum is that of independent particles, without local fields or spin–orbit coupling. The free electrons' damping isn't calculated, but taken as 0.1 eV. The transitions between bands are smeared by 0.1 eV, and their lifetimes, which would smooth peaks and dips, are left out.", "A reflectance is a flat surface's at normal incidence, and the colour is that of its mirror reflection in daylight. They and ε are means over polarisations. The film is free-standing and has that mean ε, and the sunlight is AM1.5G. The sphere is far smaller than the wavelength, and a value for a range is a mean over photon energy.", "r²SCAN puts the filled d bands of Au too high, so any transitions from them begin too low, in a true metal by some tenths of an eV.", "The lowest plasmon is taken as the first energy at which ε₁ rises through zero with an ε₂ under 2, or under 5 if that zero is sharp. The strongest peak of energy loss can lie far higher. Over 8 eV ε₁ often grazes zero, so the plasmon can be many eV wide, and another zero could have counted. Its energy hasn't been tested against measurement."], "values": {"unscreened_plasma_energy_of_free_electrons_eV": 1.97, "least_unscreened_plasma_energy_over_polarisations_eV": 1.43, "polarisation_of_plasmon_and_onset": "in the direction in which the crystal conducts best", "lowest_plasmon_eV": 9.36, "interband_onset_eV": null, "reflectance_percent": {"450 nm": 56, "550 nm": 56, "633 nm": 60, "650 nm": 60}, "permittivity_at_633_nm": {"ε1": -7.2, "ε2": 11}, "interband_ε2": {"0.5 eV": 62, "0.75 eV": 43, "1 eV": 34, "1.25 eV": 22, "1.5 eV": 18, "2 eV": 10, "3 eV": 3.4, "5 eV": 3.6}, "plasmonic_quality_−ε1/ε2_at_633_nm": 0.65, "colour_CIELAB": {"L*": 80, "a*": 0, "b*": 1, "C*": 1}, "sunlight_absorbed_by_an_opaque_piece_percent": 40, "daylight_through_a_10_nm_film_percent": 41, "width_of_hyperbolic_range_eV": 0.0, "absorption_of_a_small_sphere_in_water_um2_per_um3": {"400 to 700 nm": 41, "700 to 1350 nm": 7.0}, "mean_interband_ε2_from_800_to_2500_nm": 34}, "structure": {"cell": {"a": 16.507, "b": 5.133, "c": 10.61, "beta": 125.04}, "sites": [["Sr", "4i", 0.0917, 0, 0.4352], ["Sr", "4i", 0.3415, 0, 0.1823], ["Sr", "4i", 0.3667, 0, 0.7932], ["Au", "4i", 0.2754, 0, 0.4157], ["In", "4i", 0.0724, 0, 0.9545]], "relaxed_in": "r²SCAN", "starting_structure": "a calculated one from the Alexandria database"}, "ground_state": {"method": "r²SCAN", "program": "dft", "energy_above_hull_meV_per_atom": 73, "magnetic_order": "none"}, "notes_on_the_results": {"notes": ["The free electrons' plasma energy is 1.97 eV (2.4 along b, 1.9 at 4° from a and 1.4 nearly perpendicular to the ab plane). The plasmon is given for light polarised in the direction in which the crystal conducts best. That polarisation's ε₁ first rises through zero at 3.28 eV, but with an ε₂ of 3.2 that is too damped to count as a plasmon. With such a loss a zero counts only if its width is under a fifth of its energy, and this one's width is 1.17 eV. The lowest zero that is sharp, or has little loss, is the plasmon at 9.36 eV.", "Up to 8 eV, the mean ε₂ of the transitions between bands has a local peak of 3.8 at 4.0 eV. For light polarised in the direction in which the crystal conducts best, the ε₂ of the transitions between bands is already over 1 at 0.3 eV, the lowest energy that is looked at, so no onset is given. A clear window, in which it stays under 1 just above the plasmon, is looked for only where the plasmon lies under 5 eV.", "At 633 nm, depending on the polarisation, the reflectance runs from 54 to 64%, a contrast of 9 points by the unrounded values.", "Between 0.5 and 5 eV, a small sphere of it in water absorbs with its most prominent peak at 3.21 eV, where its cross-section for each volume is 94 μm² per μm³ and ε is −3.5 + 2.2i for the polarisation that absorbs most. The sphere's plasmon needs ε₁ near −3.5 and a small ε₂.", "From 4.17 eV to 5.81 eV, ε₁ is negative for one polarisation and positive for another, and that is the widest of several such stretches. But to count as hyperbolic it has to be larger in size than ε₂ in both, and no such range is 0.05 eV wide. Within that stretch it comes nearest at 4.32 eV, where ε is −0.66 + 3.7i at 22° from c and 0.49 + 2.5i at 57° from a."]}, "run_times": {"this_property": ["r²SCAN single point with independent-particle optics (10 atoms, 200 k-points, 100-point k-mesh for the optics, 190 bands, k·p interpolation between the k-points): 67 s on 16 vCPUs (AMD EPYC)."]}}